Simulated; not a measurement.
{"formula": "LaY3Al8", "space_group": "P3m1", "property": "Bader charges", "method": {"name": "r²SCAN, with Bader's analysis of the density", "program": "our DFT code", "known_error": "In our tests on over 100 crystals, our DFT code's and VASP's mean charges of an element differed by 0.01 e in the median, and by about 0.3 e at most, in perchlorates, where our DFT code's match a calculation with all the electrons."}, "notes": ["Sites are numbered by element in the order of the structure's list, and are given only where an element's atoms differ by 0.05 e or more.", "A Bader charge is not an oxidation state: in a salt it's usually smaller, and in an alloy it also counts how the atoms share the space.", "Our own script averages the atoms' charges, and gives any maximum of the density on a bond between two like atoms of a non-metal or metalloid to those atoms.", "Electrons between the atoms, as in an electride, count as an atom's unless the density has a maximum there."], "caution": "The crystal's structure or ground state is in some doubt; see the notes after the results.", "values": {"mean_charges_e": {"La": 1.01, "Y": 1.4, "Al": -0.65}, "charges_of_unlike_sites_e": {"Al1": -0.57, "Al2": -0.59, "Al3": -0.66, "Al4": -0.7}, "mean_basin_volumes_Å3": {"La": 23.2, "Y": 17.2, "Al": 21.8}}, "structure": {"cell": {"a": 5.579, "c": 9.261}, "sites": [["La", "1a", 0, 0, 0], ["Y", "1a", 0, 0, 0.3631], ["Y", "1b", "1/3", "2/3", 0.4977], ["Y", "1b", "1/3", "2/3", 0.8639], ["Al", "1c", "2/3", "1/3", 0.4346], ["Al", "1c", "2/3", "1/3", 0.9298], ["Al", "3d", 0.4965, 0.5035, 0.1879], ["Al", "3d", 0.8368, 0.1632, 0.6775]], "relaxed_in": "r²SCAN", "starting_structure": "a calculated one from the Alexandria database"}, "ground_state": {"method": "r²SCAN", "program": "our DFT code", "energy_above_hull_meV_per_atom": 28, "magnetic_order": "none"}, "notes_on_the_results": {"notes": ["The remaining notes are on the crystal's structure and ground state.", "Another structure of this formula, one from Alexandria in space group R3m, lies 13 meV per atom below the crystal."]}, "run_times": {"this_property": ["Our DFT code, r²SCAN single point with Bader charges (12 atoms, 450 k-points): 30 s on 4 vCPUs (AMD EPYC)."]}}